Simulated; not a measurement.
{"formula": "Ba5(BO3)3Cl", "space_group": "C222_1", "property": "Pockels effect", "method": {"name": "r²SCAN perturbation theory for χ⁽²⁾, the Raman tensors, the Born charges and the vibrations at Γ, in a clamped cell at 0 K and at low optical frequency", "program": "The DFT code, with our own scripts for combining those by Veithen, Gonze and Ghosez's formula", "known_error": "In our tests on ten bulk crystals with gaps over 1.5 eV in r²SCAN, a main entry was typically 16% from the measured one and 0.6 to 1.3 times it, but three or four times off against films of AlN and GaN, and other entries were rougher."}, "notes": ["r is in Voigt's notation, with x, y and z along a, b and c. Symmetry gives the entries that aren't listed, and all change sign in the inverted crystal.", "Each largest value is over all polarisations of the light and directions of the field. The field's sense, which isn't given, is the one that makes r positive, and its parts' signs follow that.", "A field E changes the refractive index n by −n³rE/2.", "The remaining notes are on the crystal's structure and ground state.", "The gap in r²SCAN is typically 20 to 30% too narrow, by our tests."], "structure": {"cell": {"a": 10.491, "b": 14.918, "c": 7.914}, "sites": [["Ba", "4a", 0.2392, 0, 0], ["Ba", "4b", 0, 0.3631, 0.25], ["Ba", "4b", 0, 0.6411, 0.25], ["Ba", "8c", 0.1349, 0.1297, 0.5575], ["B", "4a", 0.6267, 0, 0], ["B", "8c", 0.1945, 0.2095, 0.9692], ["O", "4a", 0.4938, 0, 0], ["O", "8c", 0.1208, 0.1492, 0.8804], ["O", "8c", 0.1433, 0.2917, 0.0142], ["O", "8c", 0.1796, 0.3117, 0.5098], ["O", "8c", 0.1901, 0.4992, 0.8471], ["Cl", "4b", 0, 0.0471, 0.25]], "relaxed_in": "r²SCAN", "starting_structure": "a calculated one from the Materials Project"}, "values": {"largest_r_pm_per_V": 0.14, "largest_n3r_pm_per_V": 0.75, "largest_n3r_over_the_permittivity_along_the_field_pm_per_V": 0.07, "of_the_largest_r": {"light_polarised": "at θ = 90° from z and φ = 45° from x", "field": "along c", "electrons_part_pm_per_V": -0.24, "ions_part_pm_per_V": 0.38, "clamped_permittivity_along_the_field": 11.2, "vibrations_that_give_most": [{"frequency_cm-1": 150, "part_pm_per_V": 0.31, "kinetic_energy": "49% on O, 28% on Ba and 15% on Cl"}, {"frequency_cm-1": 60, "part_pm_per_V": 0.26, "kinetic_energy": "83% on Ba and 15% on O"}, {"frequency_cm-1": 163, "part_pm_per_V": -0.23, "kinetic_energy": "73% on O and 10% on B"}]}, "r_pm_per_V": {"r63": -0.14, "r52": 0.05, "r41": -0.03}, "electrons_parts_pm_per_V": {"r63": 0.24, "r52": 0.24, "r41": 0.25}, "ions_parts_pm_per_V": {"r63": -0.38, "r52": -0.19, "r41": -0.28}, "refractive_indices_for_light_polarised": {"along a": 1.773, "along b": 1.758, "along c": 1.746}}, "ground_state": {"method": "r²SCAN", "program": "dft", "energy_above_hull_meV_per_atom": 0, "magnetic_order": "none"}, "notes_on_the_results": {"notes": ["The electrons' response keeps r²SCAN's own gap, which is about 4.3 eV on its k-mesh, though a mesh can miss the band edges. The cell is clamped, as above its acoustic resonances, so the part that a piezoelectric strain adds is left out.", "An assumed error of 0.06 eV/Å² in the force constants could change the largest r by about 0.07 pm/V.", "The product n³r is largest for about the same light and field as r.", "The ratio of n³r to the clamped permittivity along the field is largest for about the same light and field as r."]}, "run_times": {"this_property": ["r²SCAN DFPT Raman tensors and χ⁽²⁾ with their ground state (36 atoms, 2×2×2 k-mesh, 3×3×3 k-mesh for the density and further k-points of its own for the field's response): 5.0 min on 16 vCPUs (Intel Xeon).", "r²SCAN DFPT Γ-point phonons, permittivity and Born charges with their ground state (36 atoms, 3×3×3 k-mesh, further k-points of its own for the field's response): 1.9 min on 16 vCPUs (AMD EPYC).", "Together these used 1.9 vCPU-hours."]}}